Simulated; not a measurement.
{"formula": "RbLiPbS2", "space_group": "C2/m", "property": "Bader charges", "method": {"name": "r²SCAN+rVV10, with Bader's analysis of the density", "program": "our DFT code", "known_error": "In our tests on over 100 crystals, our DFT code's and VASP's mean charges of an element differed by 0.01 e in the median, and by about 0.3 e at most, in perchlorates, where our DFT code's match a calculation with all the electrons."}, "notes": ["Sites are numbered by element in the order of the structure's list, and are given only where an element's atoms differ by 0.05 e or more.", "A Bader charge is not an oxidation state: in a salt it's usually smaller, and in an alloy it also counts how the atoms share the space.", "Our own script averages the atoms' charges, and gives any maximum of the density on a bond between two like atoms of a non-metal or metalloid to those atoms.", "The values leave out spin–orbit coupling.", "The remaining notes are on the crystal's structure and ground state.", "The gap in r²SCAN+rVV10 is typically 20 to 30% too narrow, by our tests.", "With spin–orbit coupling a gap in r²SCAN+rVV10 is usually too narrow, so it needn't be nearer the real one than the gap without."], "structure": {"cell": {"a": 14.896, "b": 4.204, "c": 9.006, "beta": 86.95}, "sites": [["Rb", "4i", 0.1754, 0, 0.1913], ["Li", "4i", 0.195, 0, 0.5703], ["Pb", "4i", 0.4504, 0, 0.266], ["S", "4i", 0.1486, 0, 0.8346], ["S", "4i", 0.3602, 0, 0.5239]], "relaxed_in": "r²SCAN+rVV10", "starting_structure": "a calculated one from the Alexandria database"}, "values": {"mean_charges_e": {"Rb": 0.8, "Li": 0.88, "Pb": 0.87, "S": -1.27}, "charges_of_unlike_sites_e": {"S1": -1.2, "S2": -1.35}, "mean_basin_volumes_Å3": {"Rb": 28.9, "Li": 3.5, "Pb": 34.3, "S": 36.8}}, "ground_state": {"method": "r²SCAN+rVV10", "program": "our DFT code", "energy_above_hull_meV_per_atom": 21, "magnetic_order": "none"}, "run_times": {"this_property": ["Our DFT code, r²SCAN+rVV10 single point with Bader charges (10 atoms, 144 k-points): 8 s on 16 vCPUs (AMD EPYC)."]}}